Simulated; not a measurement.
{"formula": "YTi2Co3", "space_group": "P4/mmm", "property": "electric field gradients and quadrupole couplings", "method": {"name": "r²SCAN", "program": "dft", "known_error": "In our tests on 74 crystals, none a known magnet or with a U, 83 quadrupole couplings lay typically 10% from the measured ones, but small ones can be far off, and in four salts with nearly degenerate d orbitals Fe's Mössbauer splittings were mostly 1.6 to 3 times too large."}, "notes": ["The gradients are for atoms at rest. Vzz is the tensor's principal value of largest size. A coupling is the size of eQVzz/h, for the isotope's tabulated quadrupole moment Q (Stone, IAEA, INDC(NDS)-0833, 2021). A site's number counts its element's sites in the structure's order.", "The gradients are those of the magnetic state, whose order, uneven filling of the orbitals or slight distortion can give a site a gradient or an asymmetry that the structure's symmetry forbids. Where it makes a site's atoms differ, the largest is given. An NQR line leaves out the hyperfine field of that order, which would split it.", "The remaining notes are on the crystal's structure and ground state.", "r²SCAN puts the magnetic metals Cr, Fe and Co too low in energy beside many of their compounds, so one that has been made can seem unstable, most of all where that element is among its competing phases.", "r²SCAN can give a metal moments that are too large, or that the real one lacks, and can choose the wrong order."], "caution": "Some of these results are doubtful; see the notes after them.", "values": {"sites": {"Y": {"Vzz_1e21_V_per_m2": -10.3, "asymmetry": 0.0}, "Ti": {"Vzz_1e21_V_per_m2": 1.18, "asymmetry": 0.0, "isotope": "49Ti", "quadrupole_coupling_size_MHz": 7.03, "highest_NQR_line_MHz": 1.51}, "Co1": {"Vzz_1e21_V_per_m2": -3.58, "asymmetry": 0.0, "Vzz_axis": "along c (towards a neighbouring Co)", "isotope": "59Co", "quadrupole_coupling_size_MHz": 36.3, "highest_NQR_line_MHz": 7.78}, "Co2": {"Vzz_1e21_V_per_m2": -0.03}}}, "structure": {"cell": {"a": 3.079, "c": 9.555}, "sites": [["Y", "1a", 0, 0, 0], ["Ti", "2g", 0, 0, 0.3435], ["Co", "1d", 0.5, 0.5, 0.5], ["Co", "2h", 0.5, 0.5, 0.2073]], "relaxed_in": "r²SCAN", "starting_structure": "a calculated one from the Alexandria database"}, "ground_state": {"method": "r²SCAN", "program": "dft", "energy_above_hull_meV_per_atom": 40, "magnetic_order": "ferromagnetic"}, "notes_on_the_results": {"notes": ["At Co2, a coarser mesh of k-points changes the gradient by 64%.", "By Löwdin's projections, Co1's d orbitals hold 7.80 electrons, and dxy + dx²−y² − (dxz + dyz)/2 − dz² is −0.02, with z along the axis of Vzz; Co2's d orbitals hold 7.82 electrons, and dxy + dx²−y² − (dxz + dyz)/2 − dz² is +0.02, with z along the axis of Vzz. These counts move charge from anions to cations, so they compare only between sites with like neighbours, and to about 0.03 electron. A positive imbalance makes Vzz more positive, but uneven p orbitals, which aren't counted, often outweigh it.", "At Y and Ti, a coarser mesh of k-points may change the gradient by up to a quarter, or by 0.04 × 10²¹ V/m² where it is small.", "At Co2 the asymmetry comes out as 0.00, with Vzz along c (towards a neighbouring Co), and 59Co's coupling and highest NQR line as 0.289 and 0.062 MHz. Only Vzz is given as a value, and it shows only that the gradient is near zero, since in a metal so small a one may be mostly the k-mesh's noise."]}, "run_times": {"this_property": ["r²SCAN single point with electric field gradients, 2 runs (6 atoms, spin-polarised): 31 s (2,048 k-points) and 42 s (4,056 k-points) on 16 vCPUs (AMD EPYC).", "r²SCAN single point (6 atoms, 972 k-points, spin-polarised): 65 s on 4 vCPUs (AMD EPYC).", "Together these used 24 vCPU-minutes."]}}